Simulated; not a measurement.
{"material": "amorphous Hf₄₆Zr₄₀Al₁₄ oxide", "family": "amorphous high-κ oxides", "design": {"base": "Hf", "second": "Al", "second_percent": 14, "third": "Zr", "third_percent": 40, "fourth": null, "fourth_percent": 0, "nitrogen": 0}, "nominal_atomic_percent": {"Al": 4.78, "Hf": 15.7, "O": 65.87, "Zr": 13.65}, "method": "One cell of this glass, which learned potentials quenched from the melt and DFT then relaxed. One cell's values scatter about the glass's. Springs kept the hot anions from pairing. So fast a quench leaves more disorder than a real glass has, and the composition may really crystallise or unmix. VASP then calculated the cells in r²SCAN+rVV10 at one k-point, without spin. A cell counts as relaxed if no force is over 0.15 eV/Å. A learned potential proposes how the ions follow a strain or a field, and directions in which it slides are pinned. That can leave one cell's modulus a fifth too high. The moduli are Voigt's averages, an upper bound. Neighbours are counted within 1.32 times the cation's usual distance to its three nearest anions, and their means are over the cations. The mean bond length averages each kind of bond's median. The formation energy is from the elements' crystals and molecules, whose runs had their own cutoff and k-meshes, with no correction. The electrons' responses are plain r²SCAN's. The spectrum is of independent electrons on a finer mesh, with the empty bands raised by HSE06's shift. Tauc's line is fitted where α is 30,000 to 200,000 per cm, and no gap is given where it ends well below the cells' lowest transitions. The index is at 633 nm, from ε∞ in a finite field, with that spectrum's dispersion.", "check_against_measurements": {"summary": "Against measurements on dense films and bulk glasses of oxides and oxynitrides, this method's mean error, and its root-mean-square error in a change, were: density 1% low and 5% (45 cases); Young's modulus 18% low and 21% (29 cases); index 1% high and 3% (34 cases); dielectric constant κ 3% low and 37% (76 cases); Tauc gap 13% low and 23% (31 cases, and 1 with no value). Over amorphous materials of all sorts, they were 1% high and 2% for 50 bond lengths, and 1% high and 13% for 53 coordination numbers. No formation energy or thermal conductivity was compared.", "properties": {"density": {"bar": "met", "least_change_taken_as_resolved": "12%"}, "Young's modulus": {"bar": "missed, with an error in a change of 21% (23% among films), against a bar of 11% and 64% for predicting no change", "least_change_taken_as_resolved": "26%"}, "refractive index": {"bar": "missed, with an error in a change of 4.1% among films, against a bar of 3.5% and 19% for predicting no change", "least_change_taken_as_resolved": "7%"}, "dielectric constant κ": {"bar": "missed, with an error in a change of 37% (45% among films), against a bar of 15% and 90% for predicting no change", "least_change_taken_as_resolved": "57%"}, "Tauc gap": {"bar": "missed, with an error in a change of 23%, against a bar of 9% and 39% for predicting no change", "least_change_taken_as_resolved": "26%"}, "mean bond length": {"bar": "missed, with an error in a change of 2.7% among films, against a bar of 2% and 22% for predicting no change", "least_change_taken_as_resolved": "4%"}, "mean coordination number": {"bar": "missed, with an error in a change of 13% (15% among films), against a bar of 10% and 69% for predicting no change", "least_change_taken_as_resolved": "17%"}}}, "known_limit": "In the comparison with measurements, five of nine films with much La or Zr had a calculated κ of 1.6 to 1.8 times the measured one, though two of LaLuO₃ had a third too little. So a rise in κ that comes from adding either may not be real.", "atoms_in_the_cell": {"Al": 4, "Hf": 16, "O": 66, "Zr": 14}, "density_g_per_cm3": 7.4, "youngs_modulus_gpa": 139.677, "mean_coordination": 6.412, "mean_bond_length_angstrom": 2.092, "formation_energy_ev_per_atom": -3.646, "static_dielectric_constant": 23.281, "refractive_index": 2.126, "tauc_gap_ev": 5.226, "bulk_modulus_gpa": 132.451, "shear_modulus_gpa": 52.738, "electronic_dielectric_constant": 4.38, "hse06_gap_between_levels_at_gamma_ev": 5.176, "failures": [], "structure_from_the_learned_potential": {"cubic_cell_side_angstrom": 10.626, "positions_angstrom": {"Al": [[2.622, 5.529, 7.491], [7.347, 10.194, 5.227], [3.871, 7.75, 7.151], [7.998, 10.021, 8.588]], "Hf": [[7.009, 7.265, 7.798], [4.924, 4.793, 10.185], [8.01, 4.634, 9.825], [6.142, 1.453, 10.467], [1.964, 0.946, 9.453], [0.371, 3.632, 6.831], [9.612, 0.522, 1.125], [5.174, 10.48, 7.245], [3.639, 2.745, 7.268], [7.647, 2.541, 7.174], [10.378, 8.928, 3.812], [8.671, 5.258, 5.14], [5.595, 5.348, 5.102], [9.729, 1.579, 4.68], [5.379, 2.079, 4.512], [10.449, 10.071, 7.041]], "O": [[5.446, 10.606, 5.073], [7.16, 4.47, 6.35], [9.7, 7.033, 3.667], [1.354, 3.564, 2.288], [0.766, 5.398, 0.344], [9.203, 3.158, 5.897], [9.447, 3.62, 8.479], [2.304, 4.185, 6.332], [1.175, 10.131, 8.387], [0.747, 2.857, 4.863], [3.854, 2.835, 3.163], [0.241, 8.321, 6.122], [9.254, 8.746, 8.101], [0.101, 1.544, 10.451], [1.403, 5.571, 3.758], [6.535, 3.68, 3.856], [0.992, 5.129, 8.277], [3.27, 4.894, 0.692], [6.716, 4.408, 0.811], [8.948, 10.087, 10.196], [2.895, 6.724, 5.985], [2.885, 6.989, 8.46], [9.148, 9.059, 2.002], [4.523, 6.772, 10.598], [7.599, 1.406, 5.261], [5.664, 1.918, 6.85], [7.22, 8.423, 9.499], [0.544, 10.351, 2.35], [4.737, 2.787, 0.159], [6.418, 5.741, 9.042], [5.007, 8.641, 8.309], [6.462, 0.298, 8.885], [2.568, 0.801, 0.773], [9.339, 3.934, 0.673], [9.17, 10.122, 4.956], [7.128, 6.234, 4.083], [4.034, 8.4, 2.826], [7.033, 9.493, 6.873], [3.546, 9.387, 6.442], [4.114, 5.565, 3.768], [2.171, 2.961, 10.013], [3.339, 1.671, 5.53], [3.804, 0.991, 8.427], [3.53, 0.165, 3.197], [8.882, 0.772, 7.6], [6.933, 3.024, 9.07], [1.479, 2.22, 7.781], [7.845, 1.645, 0.774], [8.86, 6.351, 8.984], [8.438, 6.865, 6.452], [10.452, 5.466, 6.061], [3.056, 8.859, 0.051], [3.924, 4.465, 8.347], [6.186, 1.309, 2.787], [0.465, 7.652, 9.664], [4.544, 3.745, 5.599], [1.648, 7.452, 1.854], [5.426, 6.85, 6.526], [7.078, 9.101, 3.842], [9.236, 1.733, 2.818], [5.249, 10.459, 0.733], [6.355, 8.305, 1.497], [0.747, 0.366, 5.39], [1.771, 8.881, 4.019], [8.86, 6.55, 1.115], [9.12, 4.413, 3.273]], "Zr": [[2.695, 10.494, 5.006], [0.316, 3.663, 9.979], [2.318, 6.828, 10.561], [5.521, 9.921, 2.779], [2.969, 2.84, 1.296], [2.795, 7.034, 3.833], [10.33, 6.933, 7.523], [7.7, 3.206, 2.26], [9.279, 8.014, 10.342], [2.448, 3.83, 4.234], [0.004, 5.378, 2.209], [7.786, 7.51, 2.624], [2.429, 9.593, 1.858], [5.214, 8.598, 10.384]]}}, "structure_relaxed_by_dft": {"cubic_cell_side_angstrom": 10.593, "positions_angstrom": {"Al": [[2.618, 5.506, 7.466], [7.328, 10.168, 5.205], [3.856, 7.729, 7.119], [7.976, 10.003, 8.541]], "Hf": [[6.999, 7.242, 7.767], [4.925, 4.782, 10.163], [8.015, 4.678, 9.839], [6.134, 1.469, 10.419], [1.965, 0.908, 9.432], [0.347, 3.621, 6.823], [9.57, 0.503, 1.133], [5.157, 10.448, 7.216], [3.63, 2.735, 7.272], [7.616, 2.568, 7.18], [10.353, 8.878, 3.82], [8.653, 5.257, 5.121], [5.578, 5.335, 5.096], [9.693, 1.584, 4.67], [5.381, 2.088, 4.515], [10.421, 10.059, 7.014]], "O": [[5.441, 10.577, 5.055], [7.123, 4.477, 6.358], [9.653, 6.991, 3.645], [1.33, 3.539, 2.265], [0.752, 5.36, 0.324], [9.157, 3.169, 5.878], [9.388, 3.625, 8.457], [2.289, 4.143, 6.34], [1.202, 10.061, 8.342], [0.738, 2.849, 4.855], [3.849, 2.81, 3.17], [0.23, 8.308, 6.065], [9.239, 8.733, 8.073], [0.117, 1.509, 10.428], [1.403, 5.533, 3.759], [6.523, 3.685, 3.881], [0.99, 5.107, 8.255], [3.25, 4.872, 0.698], [6.685, 4.387, 0.834], [8.909, 10.077, 10.147], [2.902, 6.672, 5.959], [2.859, 6.976, 8.424], [9.151, 8.99, 1.936], [4.495, 6.752, 10.569], [7.565, 1.411, 5.253], [5.634, 1.936, 6.84], [7.201, 8.41, 9.459], [0.539, 10.32, 2.373], [4.718, 2.782, 0.164], [6.399, 5.743, 9.041], [4.989, 8.618, 8.275], [6.45, 0.312, 8.844], [2.557, 0.796, 0.787], [9.318, 3.884, 0.687], [9.141, 10.098, 4.933], [7.097, 6.22, 4.065], [4.026, 8.38, 2.792], [7.027, 9.474, 6.855], [3.54, 9.356, 6.41], [4.112, 5.535, 3.735], [2.196, 2.929, 9.965], [3.319, 1.666, 5.54], [3.802, 0.98, 8.419], [3.527, 0.174, 3.182], [8.871, 0.794, 7.567], [6.898, 3.051, 9.075], [1.405, 2.187, 7.796], [7.828, 1.629, 0.77], [8.828, 6.344, 8.919], [8.422, 6.866, 6.411], [10.431, 5.454, 6.04], [3.031, 8.843, 0.034], [3.926, 4.466, 8.323], [6.194, 1.33, 2.777], [0.453, 7.617, 9.632], [4.502, 3.74, 5.579], [1.646, 7.413, 1.854], [5.414, 6.845, 6.502], [7.079, 9.086, 3.809], [9.205, 1.719, 2.809], [5.232, 10.443, 0.723], [6.332, 8.285, 1.48], [0.745, 0.372, 5.373], [1.774, 8.84, 4.013], [8.731, 6.473, 1.041], [9.097, 4.382, 3.273]], "Zr": [[2.682, 10.465, 4.981], [0.33, 3.608, 9.939], [2.296, 6.795, 10.513], [5.509, 9.908, 2.76], [2.97, 2.827, 1.302], [2.794, 6.998, 3.788], [10.319, 6.922, 7.501], [7.673, 3.183, 2.26], [9.228, 8.006, 10.312], [2.46, 3.806, 4.26], [0.021, 5.305, 2.204], [7.753, 7.469, 2.597], [2.416, 9.571, 1.849], [5.192, 8.579, 10.349]]}}, "run_times": ["melt and quench on the learned potential PET-MAD-S 1.6 (with VASP's single points, to correct its pressure), 6 runs (99 to 100 atoms): 4,937 to 8,774 s each on 4 vCPUs (AMD EPYC).", "r²SCAN+rVV10 relaxation in VASP, 6 runs (99 to 100 atoms): 315 to 818 s each on 16 vCPUs (AMD EPYC).", "r²SCAN response to a field in VASP, 4 runs (99 to 100 atoms): 896 to 1,646 s each on 16 vCPUs (AMD EPYC, Intel Xeon).", "r²SCAN+rVV10 force constants in VASP, 4 runs (99 to 100 atoms): 613 to 722 s each on 16 vCPUs (AMD EPYC, Intel Xeon).", "r²SCAN+rVV10 elastic constants in VASP, 6 runs (99 to 100 atoms): 687 to 1,937 s each on 16 vCPUs (AMD EPYC, Intel Xeon).", "HSE06 levels in VASP, 4 runs (99 to 100 atoms): 230 to 304 s each on 16 vCPUs (AMD EPYC).", "r²SCAN optical spectrum in VASP, 4 runs (99 to 100 atoms): 621 to 952 s each on 16 vCPUs (AMD EPYC)."]}